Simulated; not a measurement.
{"formula": "Sr2RhPt3Ge4", "space_group": "P-4m2", "property": "magnetic ground state among collinear orders", "method": {"name": "r²SCAN", "program": "dft", "known_error": "On metals with no moment on V to Ni or in an f shell in our tests, it told rightly whether a magnet has a net moment or is an antiferromagnet in 4 of 7, gave moments to 7 of 18 that have no magnetic order, and made weak magnets' moments several times too large. Its competing phases and elements may have used any of our builds. Put on one zero, their energies agreed within 0.13 meV per atom in nine of ten, but about one magnetic run in fifty ended in another state."}, "notes": ["The moments are spins alone, and a site's is that within a sphere whose radius is about 0.4 of its atom's shortest bond.", "A label such as Pt1 counts that element's sites, in the structure's order.", "The values with spin–orbit coupling rest on a further run, with no atom moved and the spins started along c. All the others leave it out.", "The polarisation is averaged over about 0.1 eV."], "caution": "Some of these results are doubtful; see the notes after them.", "values": {"magnetic_order": "ferromagnetic", "kind_of_order_is_decided_in_this_method": false, "net_moment_μB_per_formula_unit": 0.28, "magnetisation_T": 0.017, "site_moments_μB": {"Rh": 0.2, "Pt1": 0.07}, "spin_polarisation_at_fermi_level_percent": 12, "with_spin_orbit": {"sizes_of_spin_moments_μB": {"Rh": 0.22}, "net_spin_moment_μB_per_formula_unit": 0.35}, "without_it_on_the_same_k_points": {"sizes_of_spin_moments_μB": {"Rh": 0.24}, "net_spin_moment_μB_per_formula_unit": 0.38}, "list_of_orders": [{"order": "parallel spins", "energy_meV_per_magnetic_atom": 0}, {"order": "spins opposed in none of the Rh–Rh pairs at 4.33 Å and all at 10.33 Å", "energy_meV_per_magnetic_atom": 0.1}, {"order": "spins opposed in all of the Rh–Rh pairs at 4.33 Å and all at 10.33 Å", "energy_meV_per_magnetic_atom": 1.1}, {"order": "spins opposed in all of the Rh–Rh pairs at 4.33 Å and none at 10.33 Å", "energy_meV_per_magnetic_atom": 5.3}]}, "structure": {"cell": {"a": 4.328, "c": 10.331}, "sites": [["Sr", "2g", 0, 0.5, 0.2534], ["Rh", "1a", 0, 0, 0], ["Pt", "1b", 0.5, 0.5, 0], ["Pt", "2g", 0, 0.5, 0.6263], ["Ge", "1c", 0.5, 0.5, 0.5], ["Ge", "1d", 0, 0, 0.5], ["Ge", "2g", 0, 0.5, 0.8735]], "relaxed_in": "r²SCAN", "starting_structure": "a calculated one from the Alexandria database"}, "ground_state": {"method": "r²SCAN", "program": "dft", "energy_above_hull_meV_per_atom": 13}, "notes_on_the_results": {"notes": ["By their coarse meshes of k-points, the list's energies can be several meV off.", "The magnetic order is undecided, since the lowest states are too close to rank with confidence. The values are for one of them. DFT often gives a metal weak moments that the real one lacks, so this one's may not be real.", "No state is clearly lower than this one, of those found from seven collinear starts. The list's distances and energies, per Rh, are from rougher runs with fewer k-points, on the structure relaxed from parallel spins. With the full k-points, and relaxed only where that promised a gain, the best other state lies 0.1 meV per Rh lower. That is so slight that parallel spins are shown by convention. The list leaves out the state without moments, which lies at +8.1.", "Its states at the Fermi level have no value with spin–orbit coupling, since the ground state and the further runs with it and without it don't all have the same net moment, which may or may not be the coupling's doing."]}}